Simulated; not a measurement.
{"formula": "Rb5NaF6", "space_group": "C2/m", "property": "refractive index and optical absorption", "method": {"name": "r²SCAN by independent particles, moved to HSE06's gap, without excitons, local fields, phonons or spin–orbit coupling", "program": "dft", "known_error": "In our tests on 54 crystals with direct gaps over 1.2 eV, it missed the refractive index measured below the gap by 3% on average, while Abbe numbers were about a quarter too high, and absorption near the edge was often only half the measured."}, "notes": ["The onsets rest on HSE06's gap, which is too narrow in such halides, and leave out excitons, which lower a real edge and so take back part of that error. In our tests on five, that gap lay from 1.5 eV under the measured edge of absorption to 0.3 above it.", "The remaining notes are on the crystal's structure and ground state.", "The gap of a halide in r²SCAN is typically 25 to 35% too narrow, by our tests."], "structure": {"cell": {"a": 6.733, "b": 11.649, "c": 6.691, "beta": 109.65}, "sites": [["Rb", "2a", 0, 0, 0], ["Rb", "4g", 0, 0.3324, 0], ["Rb", "4h", 0, 0.1665, 0.5], ["Na", "2d", 0, 0.5, 0.5], ["F", "4i", 0.2767, 0, 0.7311], ["F", "8j", 0.2298, 0.3482, 0.7336]], "relaxed_in": "r²SCAN", "starting_structure": "a calculated one from the Alexandria database"}, "values": {"refractive_index_at_long_wavelengths": 1.43, "electronic_permittivity": 2.04, "refractive_index_at_589_nm": 1.43, "birefringence_at_long_wavelengths": 0.001, "birefringence_at_589_nm": 0.001, "abbe_number": 93, "onset_of_direct_absorption_at_1_per_μm_eV": 7.71, "onset_above_band_gap_eV": 0.1, "onset_of_direct_absorption_at_10_per_μm_eV": 8.66, "direct_absorption_at_589_nm_per_μm": 0, "efficiency_of_an_ideal_solar_cell_0.5_μm_thick_by_direct_absorption_percent": 0.0}, "ground_state": {"method": "r²SCAN", "program": "dft", "energy_above_hull_meV_per_atom": 42, "magnetic_order": "none"}, "notes_on_the_results": {"notes": ["Every transition is moved up by 1.27 eV, which makes the least direct gap 7.61 eV, as in HSE06. That is also its band gap, to within 0.02 eV.", "The transition across r²SCAN's least direct gap, at Γ, is forbidden or nearly so: its Kane energy 2|p|²/m is under 0.01 eV. The first transition at that point whose mean Kane energy is 1 eV or more lies 0.09 eV higher.", "The polarisations' onsets lie close together: their spread, from where one reaches 1 per μm to where all do, is 0.02 eV.", "Up to 15 eV, the mean ε₂, smoothed by 0.1 eV, has peaks of 1.3 at 11.7 eV and 1.3 at 12.7 eV."]}, "run_times": {"this_property": ["HSE06 single point with band energies (12 atoms, 3×3×3 k-mesh, bands at 8 k-points): 17 s on 16 vCPUs (Intel Xeon).", "r²SCAN single point with independent-particle optics (12 atoms, 80 k-points, 100 bands, k·p interpolation between the k-points): 80 s on 4 vCPUs (Intel Xeon).", "r²SCAN single point with independent-particle optics (12 atoms, 80 k-points, 1 k-point for the optics, 31 empty bands): 26 s on 4 vCPUs (Intel Xeon).", "Together these used 12 vCPU-minutes."]}}